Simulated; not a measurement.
{"formula": "Ti5Al2C3", "space_group": "R-3m", "property": "dilute substitutional solute", "of": {"solute": "Ir"}, "method": {"name": "r²SCAN supercell, relaxed in a fixed cell and corrected for its strain", "program": "dft", "known_error": "In pure non-magnetic metals, plain r²SCAN missed 22 measured heats of solution by 0.13 eV on average and up to 0.5, 32 changes of volume by 0.6 Å³ and up to 3.8, with transition metals' the worst, and 18 bindings with a vacancy by 0.07 eV and up to 0.2, and all three heats at saturation were 0.3 to 0.7 eV too high; no compound was checked."}, "notes": ["One atom of Ir took the place of one of Al or C or Ti in a supercell of 90 atoms that repeats every 9.2 Å, and the atoms were relaxed in the fixed cell. Each of six unlike sites was calculated.", "An element's sites are numbered in the order in which the structure lists them."], "caution": "Some of these results are doubtful; see the notes after them.", "values": {"replaces": "Al", "heat_of_solution_from_its_element_eV": -0.5, "chemical_potential_of_the_replaced_atom_for_that_heat_from_its_element_eV": -0.78, "heat_of_solution_at_saturation_eV": 1.68, "change_of_volume_Å3_per_solute_atom": -4.0}, "structure": {"cell": {"a": 3.064, "c": 48.534}, "sites": [["Ti", "3a", 0, 0, 0], ["Ti", "6c", 0, 0, 0.1903], ["Ti", "6c", 0, 0, 0.2845], ["Al", "6c", 0, 0, 0.0961], ["C", "3b", 0, 0, 0.5], ["C", "6c", 0, 0, 0.36]], "relaxed_in": "r²SCAN", "starting_structure": "a calculated one from the Materials Project"}, "ground_state": {"method": "r²SCAN", "program": "dft", "energy_above_hull_meV_per_atom": 0, "magnetic_order": "none"}, "notes_on_the_results": {"notes": ["Its heat of solution on Al is −0.50 eV, counted from fcc Ir (space group Fm-3m), so dissolving it gives off heat. That is for the growth of the host that favours the solute most, with a chemical potential, counted from the element at 0 K, of −0.78 eV for Al, in equilibrium with solid Ti₃AlC₂ from the Materials Project and solid Ti₃C₂ from Alexandria. The heat would be 0.35 eV on C2, 0.60 eV on Ti2, 0.67 eV on Ti3, 2.97 eV on Ti1 and 3.37 eV on C1, in the growth that favours each. So those differences needn't be site preferences. The Ir prefers the site of Al to that of C2 by 0.85 eV where the host is grown poorest in Al or C, and the site of Al to that of Ti2 by 0.70 eV where it is poorest in Ti. At saturation the heat on Al is 1.68 eV, with chemical potentials, counted from the elements at 0 K, of −2.18 eV for Ir and −0.78 eV for Al, in equilibrium with solid Ti₂AlC from the Materials Project, solid Ti₃IrAl₂C (structure by analogy) and solid Ti₃C₂ from Alexandria. That heat depends on how stable solid Ti₃IrAl₂C and solid Ti₃C₂ really are, for which only a predicted structure was used. The higher the heat at saturation, the less dissolves.", "With the Ir on Al, relaxing moves the nearest atoms: 6 Ti by 0.04 Å inwards; 6 Al by 0.11 Å inwards. The Ir ends 0.02 Å off the site, and as nearest neighbours has 6 Ti at 2.86 Å and 6 Al at 2.95 Å. By the cell's stress and the host's bulk modulus, each atom of Ir would shrink the crystal by 4.0 Å³, or 31% of a mean atom's volume. The Ir has next to no moment.", "On C2 the Ir would change the volume by +9.2 Å³, ends 2.89 Å off the site, and has 3 Al at 2.33 Å and 3 Ti at 2.55 Å. On Ti2 it would change the volume by −6.3 Å³, and has 3 C at 2.17 Å. On Ti3 it would change the volume by −6.3 Å³, and has 3 C at 2.16 Å. On Ti1 it would change the volume by −2.2 Å³, and has 6 C at 2.20 Å.", "No site between the atoms was calculated. Each cell was relaxed again after the Ir had been pushed 0.3 Å off its place, so that no symmetry could hold it. That lowered the cell's energy by 2.65 eV for the lone Ir on C2 and 0.75 eV for the lone Ir on C1, and the results above are for those forms. A lower form may still have been missed. Zero-point motion and the entropy of vibrations are left out."]}, "run_times": {"this_property": ["Choice of a supercell: 3 s on 16 vCPUs (AMD EPYC).", "r²SCAN single point, 3 runs (10 atoms, 1,080 k-points): 27 to 44 s each on 4 vCPUs (AMD EPYC), summing to 1.8 min.", "r²SCAN single point, 16 runs (90 atoms): from 51 s (15 k-points, spin-polarised) to 5.5 min (120 k-points) on 16 vCPUs, summing to 41 min.", "r²SCAN relaxation in a fixed cell, 20 runs (90 atoms, 15 k-points): from 36 s (4 steps) to 3.4 min (11 steps) on 16 vCPUs (AMD EPYC), summing to 30 min.", "Together these used 19 vCPU-hours.", "Its runs, timed or not, include those on the perfect crystal, but not any shared ones behind its elements' energies and its competing phases."]}}